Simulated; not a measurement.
{"formula": "TiRhSn", "space_group": "Cm", "property": "dielectric response", "method": {"name": "r²SCAN perturbation theory, at 0 K", "program": "dft"}, "notes": ["In our tests on crystals that have gaps under 1.5 eV and no Pb or Bi, the electronic permittivity was up to 40% off.", "The indices and the reflectance, at normal incidence, hold well below the gap and above the vibrations, and the polarisability is by Clausius and Mossotti's relation. A single permittivity is a mean over directions, and the single index and the reflectance follow from the mean electronic permittivity. The principal indices are listed lowest first, and the birefringence is their spread.", "Tensors have x along a and y in the plane of a and b, and a Born tensor is that of the atom at its site's listed position, with a row for each direction of the field. An element's sites are numbered in the structure's order.", "The listed frequencies are harmonic, at Γ and transverse, with each degenerate set given once. Stability away from Γ wasn't calculated.", "The static permittivity is for a cell that keeps its shape, so it leaves out any part from a piezoelectric strain.", "The values leave out spin–orbit coupling.", "The remaining notes are on the crystal's structure and ground state.", "In an intermetallic compound, boride, carbide or silicide of a transition metal, the gap in r²SCAN can be too wide as well as too narrow."], "caution": "Some of these results are doubtful; see the notes after them.", "values": {"static_permittivity": 36.2, "electronic_permittivity": 25.1, "ionic_permittivity": 11.2, "refractive_index": 5.01, "principal_refractive_indices": [4.93, 5.001, 5.085], "birefringence": 0.155, "reflectance_below_the_gap": 0.445, "electronic_polarisability_Å3_per_formula_unit": 11.8, "static_permittivity_tensor": [[37.9, 0, -1.1], [0, 34.4, 0], [-1.1, 0, 36.4]], "electronic_permittivity_tensor": [[25.7, 0, -0.5], [0, 25.0, 0], [-0.5, 0, 24.5]], "born_charges_e": [{"site": "Ti1", "mean": 3.61, "tensor": [[4.42, 0, 0.33], [0, 3.64, 0], [0.15, 0, 2.78]]}, {"site": "Ti2", "mean": 2.93, "tensor": [[2.72, 0, 0.18], [0, 2.85, 0], [0.65, 0, 3.21]]}, {"site": "Rh1", "mean": -5.03, "tensor": [[-5.46, 0, 0.09], [0, -4.31, 0], [0.24, 0, -5.3]]}, {"site": "Rh2", "mean": -5.35, "tensor": [[-5.71, 0, 0.24], [0, -4.95, 0], [-0.25, 0, -5.41]]}, {"site": "Sn1", "mean": 1.7, "tensor": [[1.31, 0, 0.02], [0, 1.42, 0], [-0.32, 0, 2.38]]}, {"site": "Sn2", "mean": 2.14, "tensor": [[2.72, 0, -0.86], [0, 1.35, 0], [-0.47, 0, 2.34]]}], "infrared_active_frequencies_cm-1": [94, 102, 141, 161, 179, 182, 197, 206, 206, 213, 219, 224, 239, 252, 260], "permittivity_that_each_adds": [0.24, 0.02, 0.79, 1.58, 0.92, 0.32, 0.23, 0.34, 0.39, 1.53, 0.53, 1.84, 1.72, 0.26, 0.46], "other_optical_frequencies_cm-1": [], "highest_polar_longitudinal_frequency_cm-1": 280}, "structure": {"cell": {"a": 7.623, "b": 4.558, "c": 7.379, "beta": 120.02}, "sites": [["Ti", "2a", 0, 0, 0], ["Ti", "2a", 0.0903, 0, 0.5103], ["Rh", "2a", 0.2863, 0, 0.9127], ["Rh", "2a", 0.3385, 0, 0.3526], ["Sn", "2a", 0.5549, 0, 0.7695], ["Sn", "2a", 0.6439, 0, 0.2819]], "relaxed_in": "r²SCAN", "starting_structure": "a calculated one from the Alexandria database"}, "ground_state": {"method": "r²SCAN", "program": "dft", "energy_above_hull_meV_per_atom": 9, "magnetic_order": "none"}, "notes_on_the_results": {"notes": ["The k-mesh may be coarse for the vibrations. It wasn't refined further, since a small error in their forces would change the static permittivity by under 4%.", "The least direct gap is only 0.75 eV in r²SCAN, whose gaps are usually too narrow, so the electronic permittivity and the figures that grow with it may be too large. In our tests r²SCAN's ε∞ was 7% above measurement in GaAs, but 29% in Cu₂O, whose band edge has d states.", "Of the 11.2 that the ions add to the mean permittivity, 1.84 comes from the vibration at 224 cm⁻¹ (kinetic energy 76% Ti and 20% Rh), 1.72 from that at 239 cm⁻¹ (77% Ti and 20% Rh) and 1.58 from that at 161 cm⁻¹ (62% Rh and 34% Sn). The lowest vibration that adds 0.1 or more is at 94 cm⁻¹ (53% Sn, 36% Rh and 11% Ti), and adds 0.24. The polar vibrations' mean frequency, weighted by what each adds and taken over inverse squares, is 189 cm⁻¹.", "The lowest optical vibration's kinetic energy is 53% Sn, 36% Rh and 11% Ti, and the highest one's 89% Ti.", "The remaining notes are on the crystal's structure and ground state.", "Learned potentials relaxed some other structures of this formula and put them higher, and DFT didn't calculate them, so one may still be lower."], "on_the_method": {"known_error": "In our tests against measurements, in r²SCAN, electronic permittivities over 5, in transition metals' compounds, were typically 16% too high (12 crystals), and static ones from 20 to 40 were 16% off (20, mostly measured at room temperature)."}}, "run_times": {"this_property": ["r²SCAN DFPT Γ-point phonons, permittivity and Born charges with their ground state (6 atoms, 375 k-points, further k-points of its own for the field's response): 78 s on 16 vCPUs (AMD EPYC)."]}}